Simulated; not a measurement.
{"formula": "La4Co3C5", "space_group": "C2/m", "property": "magnetic moments under pressure", "method": {"name": "r²SCAN, from cells of slightly less and more volume with the shape and atoms relaxed, at 0 K", "program": "dft", "known_error": "In our tests of r²SCAN on three strongly magnetic metals, the net moment's fall with pressure was within 12% of the measured one in two of them, but three times too small in YFe₂, and in 29 crystals whose d ln m/d ln V was 1 or more, another meta-GGA found no magnetic order in half, and typically differed by a factor of two in the rest."}, "notes": ["The remaining notes are on the crystal's structure and ground state.", "r²SCAN puts the magnetic metals Cr, Fe and Co too low in energy beside many of their compounds, so one that has been made can seem unstable, most of all where that element is among its competing phases.", "r²SCAN can give a metal moments that are too large, or that the real one lacks, and can choose the wrong order."], "values": {"log_moment_slope_with_log_volume": 2.83, "hydrostatic_bulk_modulus_GPa": 88.6}, "structure": {"cell": {"a": 11.659, "b": 3.885, "c": 9.689, "beta": 111.74}, "sites": [["La", "4i", 0.1028, 0, 0.3945], ["La", "4i", 0.2545, 0, 0.8381], ["Co", "2a", 0, 0, 0], ["Co", "4i", 0.4584, 0, 0.1641], ["C", "2b", 0, 0.5, 0], ["C", "4i", 0.3186, 0, 0.3809], ["C", "4i", 0.3988, 0, 0.3109]], "relaxed_in": "r²SCAN", "starting_structure": "a calculated one from the Alexandria database"}, "ground_state": {"method": "r²SCAN", "program": "dft", "energy_above_hull_meV_per_atom": 45, "magnetic_order": "antiferromagnetic"}, "notes_on_the_results": {"notes": ["With 2% less and more volume (steps of 0.02 in ln V), and the shape and atoms relaxed, in the same magnetic order, the pressure changes by +1.80 and −1.75 GPa, which is a bulk modulus of 88.6 GPa. Each 1% of volume changes a by 0.05%, b by 0.37% and c by 0.56%, and the angles too.", "The integral of the spin density's size, which is 0.37 μB per atom, changes by −5.76% when squeezed and by +5.56% when stretched, so d ln m/d ln V is 2.83."]}, "run_times": {"this_property": ["r²SCAN relaxation in a fixed cell, 9 runs (24 atoms, 240 k-points, spin-polarised): from 50 s (2 steps) to 4.9 min (6 steps) on 16 vCPUs, summing to 22 min."]}}